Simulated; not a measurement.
{"formula": "Nd12Re5C15", "space_group": "P-62m", "property": "Bader charges", "method": {"name": "r²SCAN, with Bader's analysis of the density", "program": "our DFT code", "known_error": "In our tests on ten compounds of lanthanides with 4f in the core, our DFT code's charge on the lanthanide was 0.03 to 0.08 e higher than VASP's, and no other element's differed by more."}, "notes": ["Sites are numbered by element in the order of the structure's list, and are given only where an element's atoms differ by 0.05 e or more.", "A Bader charge is not an oxidation state: in a salt it's usually smaller, and in an alloy it also counts how the atoms share the space.", "Our own script averages the atoms' charges, and gives any maximum of the density on a bond between two like atoms of a non-metal or metalloid to those atoms.", "Electrons between the atoms, as in an electride, count as an atom's unless the density has a maximum there.", "The values leave out spin–orbit coupling.", "The remaining notes are on the crystal's structure and ground state.", "Nd is calculated as trivalent, with its 4f electrons held in the core, so their moment and levels are left out. Its PAW file is pslibrary's, regenerated with an added f projector that was set by agreement with VASP.", "The ground state's values with spin–orbit coupling are our DFT code's without it, plus the changes that VASP finds in r²SCAN, since our DFT code can't add it with our PAW files that hold 4f electrons in the core."], "values": {"mean_charges_e": {"Nd": 1.65, "Re": 0.31, "C": -1.43}, "charges_of_unlike_sites_e": {"Nd1": 1.63, "Nd2": 1.77, "Nd3": 1.61, "Re1": 0.48, "Re2": 0.19, "C1": -1.65, "C2": -1.06, "C3": -1.13, "C4": -1.64}, "mean_basin_volumes_Å3": {"Nd": 19.3, "Re": 21.6, "C": 14.7}}, "structure": {"cell": {"a": 11.004, "c": 5.349}, "sites": [["Nd", "3f", 0.2057, 0, 0], ["Nd", "3f", 0.5777, 0, 0], ["Nd", "6k", 0.1867, 0.4573, 0.5], ["Re", "2c", "1/3", "2/3", 0], ["Re", "3g", 0.847, 0, 0.5], ["C", "3g", 0.2058, 0, 0.5], ["C", "3g", 0.5496, 0, 0.5], ["C", "3g", 0.6722, 0, 0.5], ["C", "6j", 0.1901, 0.4757, 0]], "relaxed_in": "r²SCAN", "starting_structure": "a calculated one from the Materials Project"}, "ground_state": {"method": "r²SCAN", "program": "our DFT code", "energy_above_hull_meV_per_atom": 0, "magnetic_order_without_4f_moments": "none"}, "run_times": {"this_property": ["Our DFT code, r²SCAN single point with Bader charges (32 atoms, 225 k-points): 45 s on 16 vCPUs (AMD EPYC)."]}}